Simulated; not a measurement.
{"formula": "SrIrSn5", "space_group": "P4/mmm", "property": "orbital make-up of the electronic states", "method": {"name": "r²SCAN, with Löwdin's projections of the states", "program": "our DFT code", "known_error": "In our tests on 61 crystals, our DFT code and VASP agreed within 0.05 eV on a centre and 1 point on a share nine times in ten, but another choice of orbitals often changes a share by 10 to 60% of itself, and typically moves a centre by 0.1 eV, or by 0.3 for an early metal's d and 0.7 for a metal's p."}, "notes": ["Our DFT code projects the states on free atoms' orbitals, made orthogonal by Löwdin's method, and our own script averages over energy, so counts and shares are approximate.", "A shell's centre is the mean energy of the middle 80% of its filled states, over all its element's atoms, and its marks are the means around their 10% and 90% points. Its count includes its share of the bonds, so a formally empty shell has one too.", "Energies are from the Fermi level, and states are counted down to −12 eV, or −17 for Sn 5s and Sn 5p. A shell may have gaps between its marks, so its centre is a mean and needn't be a level. Weight in a distant band can pull a mark far out, and the centre too.", "Densities of states are of both spins, and are converged to about 5%, except beside narrow peaks and in dips. Those at the Fermi level are averaged over about 0.1 eV, so beside a steep edge they take in its tail.", "The rest of the states lies in shells that aren't named, such as most elements' outer s, or in no orbital, as between the atoms. Most metals' empty p shells aren't projected on, so their neighbours' counts and shares take in part of that weight.", "The empty d shell of Sr is projected on for the shares, and not for the counts.", "The d shell of Sr is wide enough to take in part of the neighbours' states, so its weight at the Fermi level can be too high.", "These states are calculated without spin–orbit coupling, which would split Ir 5d and Sn 5p.", "The remaining notes are on the crystal's structure and ground state.", "r²SCAN puts grey tin, the reference for Sn, about 0.1 eV per atom too far below white tin, the metal (against the real difference in Mehl et al., arXiv:2010.07168). So a metal's formation energy can be about 0.1 eV too high for each Sn atom, as our fit to measured intermetallics also finds, with a wide scatter. That changes its energy above the hull only where elemental Sn is a competing phase."], "values": {"filled_shells": {"Ir 5d": {"electrons_per_atom": 8.2, "centre_eV": -3.07, "lower_mark_eV": -5.2, "upper_mark_eV": -1.3}, "Sn 5s": {"electrons_per_atom": 1.6, "centre_eV": -7.24, "lower_mark_eV": -9.9, "upper_mark_eV": -2.1}, "Sn 5p": {"electrons_per_atom": 2.6, "centre_eV": -3.29, "lower_mark_eV": -7.8, "upper_mark_eV": -0.7}}, "states_at_the_fermi_level_per_eV_per_atom": 0.3, "mean_states_per_eV_per_atom_in_ranges_from_the_fermi_level": {"−1.5 to 0 eV": 0.45, "−0.3 to 0 eV": 0.3, "0 to 0.3 eV": 0.34, "0 to 1.5 eV": 0.42}, "shares_at_the_fermi_level_percent": {"Sn 5p": 59, "Ir 5d": 16, "Sn 5s": 16, "Sr 4d": 5, "the rest": 5}, "states_at_the_fermi_level_per_eV_per_atom_of_its_element": {"Sr 4d": 0.1, "Ir 5d": 0.33, "Sn 5s": 0.064, "Sn 5p": 0.24}}, "structure": {"cell": {"a": 4.728, "c": 7.886}, "sites": [["Sr", "1a", 0, 0, 0], ["Ir", "1b", 0, 0, 0.5], ["Sn", "1c", 0.5, 0.5, 0], ["Sn", "4i", 0, 0.5, 0.3086]], "relaxed_in": "r²SCAN", "starting_structure": "a calculated one from the Alexandria database"}, "ground_state": {"method": "r²SCAN", "program": "our DFT code", "energy_above_hull_meV_per_atom": 101, "magnetic_order": "none"}, "notes_on_the_results": {"notes": ["Within 1.5 eV of the Fermi level the density of states, per eV and atom and averaged over about 0.1 eV, is highest (0.67) at −0.90 eV. Within 1.5 eV of the Fermi level it is lowest (0.27) at −0.05 eV."]}, "run_times": {"this_property": ["Our DFT code, r²SCAN single point with density of states, 2 runs (7 atoms, 320 k-points, 1,764-point k-mesh for the density of states): 38 s each on 4 vCPUs (AMD EPYC).", "Of these, the runs added for the analysis of the shells (methods run: r²SCAN) used 2.5 vCPU-minutes.", "Of these, the runs added for the analysis of the Fermi level (methods run: r²SCAN) used 2.5 vCPU-minutes.", "A calculation may also rest on runs that weren't added for it."]}}